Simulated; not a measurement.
{"formula": "LiN3", "space_group": "C2/m", "property": "orbital make-up of the electronic states", "method": {"name": "r²SCAN, with Löwdin's projections of the states", "program": "our DFT code", "known_error": "In our tests on 61 crystals, our DFT code and VASP agreed within 0.05 eV on a centre and 1 point on a share nine times in ten, but another choice of orbitals often changes a share by 10 to 60% of itself, and typically moves a centre by 0.1 eV, or by 0.3 for an early metal's d and 0.7 for a metal's p."}, "notes": ["Our DFT code projects the states on free atoms' orbitals, made orthogonal by Löwdin's method, and our own script averages over energy, so counts and shares are approximate.", "A shell's centre is the mean energy of the middle 80% of its filled states, over all its element's atoms, and its marks are the means around their 10% and 90% points. Its count includes its share of the bonds, so a formally empty shell has one too.", "What a shell has below the lowest energy that is counted, as in the 2s bands of N, O and F, is left out, so its count can be short.", "Energies are from the valence-band top, and states are counted down to −12 eV. A shell may have gaps between its marks, so its centre is a mean and needn't be a level. Weight in a distant band can pull a mark far out, and the centre too.", "The shares of the highest filled and the lowest empty state are means over any states that are degenerate with them. Those within 0.3 eV can differ, since a flatter band nearby can outweigh that state.", "The rest of the states lies in shells that aren't named, such as most elements' outer s, or in no orbital, as between the atoms. Most metals' empty p shells aren't projected on, so their neighbours' counts and shares take in part of that weight.", "The remaining notes are on the crystal's structure and ground state.", "r²SCAN makes azides too stable beside N₂. So an azide can seem stable though the real one would release energy by giving off N₂.", "The gap in r²SCAN is typically 20 to 30% too narrow, by our tests."], "structure": {"cell": {"a": 5.541, "b": 3.296, "c": 4.849, "beta": 105.03}, "sites": [["Li", "2a", 0, 0, 0], ["N", "2d", 0, 0.5, 0.5], ["N", "4i", 0.3849, 0, 0.2605]], "relaxed_in": "r²SCAN", "starting_structure": "a calculated one from the Materials Project"}, "values": {"filled_shells": {"N 2p": {"electrons_per_atom": 3.3, "centre_eV": -4.63, "lower_mark_eV": -7.8, "upper_mark_eV": -0.5}}, "shares_within_0.3_eV_of_the_valence_band_top_percent": {"N 2p": 99, "the rest": 1}, "shares_within_0.3_eV_of_the_conduction_band_bottom_percent": {"N 2p": 86, "the rest": 14}, "shares_of_the_highest_filled_state_percent": {"N 2p": 99, "the rest": 1}, "shares_of_the_lowest_empty_state_percent": {"N 2p": 83, "the rest": 17}}, "ground_state": {"method": "r²SCAN", "program": "our DFT code", "energy_above_hull_meV_per_atom": 52, "magnetic_order": "none"}, "run_times": {"this_property": ["Our DFT code, r²SCAN single point with density of states (4 atoms, 486 k-points, 4,800-point k-mesh for the density of states): 4 s on 16 vCPUs (AMD EPYC)."]}}